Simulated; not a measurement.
{"formula": "SrBiO3", "space_group": "P2_1/c", "property": "self-trapping of a carrier as a small polaron", "of": {"carrier": "electron"}, "method": {"name": "r²SCAN supercell at one k-point, searched from several distortions in PBEsol, with the carrier's self-interaction avoided by taking its energy from an orbital of the distorted, neutral cell and its forces from a run with a twentieth of it, and corrected for the cell's size", "program": "VASP 6.6.1, with our DFT code for the permittivities, and pydefect 0.10.1 for the correction", "known_error": "In 34 cases in oxides and halides, of which only three were free holes, it agreed with measurement on whether a carrier traps itself."}, "notes": ["The values leave out spin–orbit coupling.", "The remaining notes are on the crystal's structure and ground state.", "With spin–orbit coupling a gap in r²SCAN is usually too narrow, so it needn't be nearer the real one than the gap without."], "caution": "Some of these results are doubtful; see the notes after them.", "structure": {"cell": {"a": 5.947, "b": 6.128, "c": 10.363, "beta": 124.94}, "sites": [["Sr", "4e", 0.2366, 0.0502, 0.7507], ["Bi", "2a", 0, 0, 0], ["Bi", "2d", 0.5, 0, 0.5], ["O", "4e", 0.1298, 0.2154, 0.4413], ["O", "4e", 0.2345, 0.6932, 0.4476], ["O", "4e", 0.3419, 0.0417, 0.2376]], "relaxed_in": "r²SCAN", "starting_structure": "a measured one from the Crystallography Open Database"}, "values": {"trapping_energy_eV": null}, "ground_state": {"method": "r²SCAN", "program": "our DFT code", "energy_above_hull_meV_per_atom": 0, "magnetic_order": "none"}, "notes_on_the_results": {"notes": ["The supercell has 80 atoms, and its images lie 11.9 Å apart. In that cell, at one mean-value k-point, away from Γ, VASP relaxed three starting distortions with PBEsol. In r²SCAN, at that k-point, the undistorted cell's lowest empty orbital is 56% on O and 42% on Bi, counting only what lies within spheres about the atoms, which would miss much of it if it is s-like. The electron's level is the energy of the lowest empty orbital of the distorted, neutral cell.", "Self-trapping energy: not settled, since from one starting structure its level reached the other band edge, which a semilocal gap puts too near, and the method can't follow it there.", "No starting structure that finished left the electron localised.", "The remaining notes are on the crystal's structure and ground state.", "Learned potentials relaxed some other structures of this formula and put them higher, and DFT didn't calculate them, so one may still be lower.", "At its size, the gap in r²SCAN is typically 20 to 40% too narrow, by our tests, and can be under half the real one."]}, "run_times": {"this_property": ["Our DFT code, r²SCAN single point (20 atoms, 126 k-points): 7 s on 16 vCPUs (AMD EPYC).", "Our DFT code, r²SCAN DFPT Γ-point phonons, permittivity and Born charges with their ground state (20 atoms, 72 k-points, further k-points of its own for the field's response): 92 s on 16 vCPUs (AMD EPYC)."]}}